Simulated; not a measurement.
{"formula": "BaCa2Ge2", "space_group": "P2_1/m", "property": "relaxed structure and formation energy", "method": {"name": "r²SCAN", "program": "dft", "known_error": "On alloys and other crystals with few anions or none in our tests, it missed measured formation enthalpies by 0.05 eV per atom and volumes by 1.5% on average. Its competing phases and elements may have used any of our builds. Put on one zero, their energies agreed within 0.13 meV per atom in nine of ten, but about one magnetic run in fifty ended in another state."}, "notes": ["A learned potential took the relaxation's first steps, and DFT finished it. No distortion of lower symmetry was looked for, except any that an order of spins or orbitals brings, so the crystal may be unstable against one.", "The hull is built from a list of measured and predicted phases of these elements, in the same method. Most of those were relaxed by a learned potential and then loosely by DFT, which in a few left the potential's cell as it was.", "The states at the Fermi level are averaged over about 0.1 eV.", "A label such as Ca1 counts that element's sites, in the structure's order.", "The formation energy is relative to bcc Ba, fcc Ca and diamond Ge."], "structure": {"cell": {"a": 5.327, "b": 4.722, "c": 12.314, "beta": 95.74}, "sites": [["Ba", "2e", 0.1886, 0.25, 0.2471], ["Ca", "2e", 0.3331, 0.25, 0.88], ["Ca", "2e", 0.7507, 0.25, 0.5038], ["Ge", "2e", 0.2824, 0.25, 0.641], ["Ge", "2e", 0.8585, 0.25, 0.987]], "relaxed_in": "r²SCAN", "before_relaxation": {"source": "a calculated one from the Alexandria database", "space_group": "P2_1/m", "cell": {"a": 5.387, "b": 4.698, "c": 12.425, "beta": 96}, "sites": [["Ba", "2e", 0.1851, 0.25, 0.2467], ["Ca", "2e", 0.3368, 0.25, 0.8813], ["Ca", "2e", 0.751, 0.25, 0.5047], ["Ge", "2e", 0.2846, 0.25, 0.6426], ["Ge", "2e", 0.8603, 0.25, 0.9848]]}}, "values": {"formation_energy_eV_per_atom": -0.664, "energy_above_hull_meV_per_atom": 71, "cohesive_energy_eV_per_atom": 3.46, "band_gap_eV": 0.0, "states_at_fermi_level_per_eV_per_atom": 0.26, "unenhanced_sommerfeld_coefficient_mJ_per_K2_per_mol_of_atoms": 0.61, "density_g_per_cm3": 3.91, "volume_Å3_per_atom": 30.82, "magnetic_order": "none", "dimensions_of_bonding": 3, "is_polar": false, "nearest_neighbours_Å": {"Ge–Ge": 2.8, "Ca–Ge": 2.93, "Ba–Ge": 3.5}, "neighbours": {"Ba": "7 Ge at 3.50 to 3.83 Å and 8 Ca at 3.86 to 4.13 Å", "Ca1": "5 Ge (1 at 2.93, 2 at 2.97 and 2 at 3.10 Å) and 4 Ba (2 at 3.86 and 2 at 3.91 Å)", "Ca2": "4 Ge (2 at 2.95 and 2 at 3.15 Å), 4 Ca at 3.56 Å and 4 Ba (2 at 3.86, 1 at 4.11 and 1 at 4.13 Å)", "Ge1": "5 Ca (1 at 2.93, 2 at 2.95 and 2 at 3.15 Å) and 4 Ba (2 at 3.80 and 2 at 3.83 Å)", "Ge2": "2 Ge at 2.80 Å, 4 Ca (2 at 2.97 and 2 at 3.10 Å) and 3 Ba (1 at 3.50 and 2 at 3.72 Å)"}, "lowest_mixture_of_other_formulas": [{"formula": "BaCaGe", "space_group": "P4/nmm", "share_of_atoms": 0.6, "formation_energy_eV_per_atom": -0.72, "structure_is_by_analogy": true}, {"formula": "CaGe", "space_group": "Cmcm", "share_of_atoms": 0.4, "formation_energy_eV_per_atom": -0.757, "structure_is_from": "the Materials Project"}], "energy_above_that_mixture_meV_per_atom": 71}, "notes_on_the_results": {"notes": ["Another structure of this formula, one built by analogy with a form of BaMg₂Ge₂, in space group I4/mmm, lies 80 meV per atom above the crystal.", "No moments survive from a start with parallel spins.", "It has no gap, as the valence and conduction bands overlap, by at least 0.37 eV."]}, "run_times": {"relaxation_and_ground_state": ["The learned potential PET-MAD, first guess at the structure, which DFT may not use (10 atoms): 11 s on 4 vCPUs (Intel Xeon).", "r²SCAN single point, 2 runs (10 atoms): 8 s (100 k-points, light settings) and 28 s (32 k-points, spin-polarised) on 4 vCPUs (AMD EPYC).", "r²SCAN single point, 2 runs (10 atoms): 9 s (100 k-points, spin-polarised, light settings) and 14 s (294 k-points) on 16 vCPUs (AMD EPYC).", "r²SCAN relaxation (10 atoms, 120 k-points, 7 steps): 19 s on 16 vCPUs (AMD EPYC).", "r²SCAN single point with band energies, 3 runs (10 atoms, 144 k-points): from 9 s (bands at 30 k-points) to 20 s (bands at 218 k-points) on 16 vCPUs (AMD EPYC), summing to 39 s.", "Together these used 25 vCPU-minutes."]}}